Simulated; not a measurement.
{"formula": "K3Y(AsO4)2", "space_group": "P-3m1", "property": "effective masses", "method": {"name": "r²SCAN without spin–orbit coupling or phonons, as the bare bands' conductivity masses, averaged over each edge's carriers at 300 K", "program": "The DFT code and BoltzTraP2 26.3.1", "known_error": "We have no test on bands as narrow as its holes', whose masses depend strongly on the functional, and whose real carriers often hop as small polarons, while in our tests the electrons' masses of 12 semiconductors were 8% off HSE06's."}, "notes": ["A carrier's mass is the harmonic mean over directions.", "The distance to the next band is the least at one k-point, among the states within 0.1 eV of the edge.", "A density-of-states mass gives the effective density of states at 300 K, and can lie under the conductivity mass where a band isn't parabolic.", "The remaining notes are on the crystal's structure and ground state.", "The gap in r²SCAN is typically 20 to 30% too narrow, by our tests."], "structure": {"cell": {"a": 5.843, "c": 7.533}, "sites": [["K", "1a", 0, 0, 0], ["K", "2d", "1/3", "2/3", 0.3133], ["Y", "1b", 0, 0, 0.5], ["As", "2d", "1/3", "2/3", 0.763], ["O", "2d", "1/3", "2/3", 0.9811], ["O", "6i", 0.1778, 0.8222, 0.6756]], "relaxed_in": "r²SCAN", "starting_structure": "a calculated one, made by putting other elements into a structure from the Materials Project or the Crystallography Open Database and relaxing it with the learned potential PET-OMat"}, "values": {"electron_mass_mₑ": 0.49, "electron_masses_by_direction_mₑ": {"in the ab plane": 0.48, "along c": 0.5}, "electron_density_of_states_mass_mₑ": 0.48, "effective_density_of_conduction_states_at_300_K_per_cm3": 8.4e+18, "conduction_bottom_at": "Γ", "distance_to_the_next_conduction_band_eV": 1.24, "hole_mass_mₑ": 11, "hole_masses_by_direction_mₑ": {"in the ab plane": 15, "along c": 7.0}, "hole_density_of_states_mass_mₑ": 9.1, "effective_density_of_valence_states_at_300_K_per_cm3": 6.9e+20, "valence_top_at": "K", "distance_to_the_next_valence_band_eV": 0.0}, "ground_state": {"method": "r²SCAN", "program": "dft", "energy_above_hull_meV_per_atom": 10, "magnetic_order": "none"}, "notes_on_the_results": {"notes": ["The remaining notes are on the crystal's structure and ground state.", "The crystal lies 10 meV per atom above another structure of this formula, one built by analogy with a form of K₃LaAs₂O₈, in space group P2_1/m."]}, "run_times": {"this_property": ["r²SCAN single point with band energies, 2 runs (14 atoms, 48 k-points): 16 s (bands at 38 k-points) and 20 s (bands at 58 k-points) on 4 vCPUs (Intel Xeon).", "r²SCAN single point with band energies, 3 runs (14 atoms, 48 k-points): from 10 s (bands at 219 k-points) to 23 s (bands at 320 k-points) on 16 vCPUs (Intel Xeon), summing to 47 s.", "BoltzTraP2, band interpolation and Boltzmann transport (14 atoms, 6 bands, 275 irreducible k-points): 6 s on 4 vCPUs (AMD EPYC).", "Together these used 15 vCPU-minutes."]}}